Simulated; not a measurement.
{"formula": "Pt2AuBi4", "space_group": "Fd-3m", "property": "optical response and colour of a metal", "method": {"name": "r²SCAN+rVV10", "program": "dft", "known_error": "In our tests on 21 metals, its reflectance near 633 nm missed the measured one by 4 percentage points in the median, but by 19 to 28 in copper, TiN and AuAl₂, and in an earlier test by 38 in VN."}, "notes": ["The spectrum is that of independent particles, without local fields or spin–orbit coupling. The free electrons' damping isn't calculated, but taken as 0.1 eV. The transitions between bands are smeared by 0.1 eV, and their lifetimes, which would smooth peaks and dips, are left out.", "A reflectance is a flat surface's at normal incidence, and the colour is that of its mirror reflection in daylight. They and ε are means over polarisations. The film is free-standing and has that mean ε, and the sunlight is AM1.5G. The sphere is far smaller than the wavelength, and a value for a range is a mean over photon energy.", "The lowest plasmon is taken as the first energy at which ε₁ rises through zero with an ε₂ under 2, or under 5 if that zero is sharp. The strongest peak of energy loss can lie far higher. Over 8 eV ε₁ often grazes zero, so the plasmon can be many eV wide, and another zero could have counted. Its energy hasn't been tested against measurement."], "structure": {"origin_choice": 2, "cell": {"a": 11.581}, "sites": [["Pt", "16c", 0, 0, 0], ["Au", "8b", 0.375, 0.375, 0.375], ["Bi", "32e", 0.2375, 0.2375, 0.2375]], "relaxed_in": "r²SCAN+rVV10", "starting_structure": "a calculated one from the Alexandria database"}, "values": {"unscreened_plasma_energy_of_free_electrons_eV": 3.43, "lowest_plasmon_eV": 10.59, "interband_onset_eV": null, "reflectance_percent": {"450 nm": 65, "550 nm": 59, "633 nm": 57, "650 nm": 57}, "permittivity_at_633_nm": {"ε1": 4.7, "ε2": 29}, "interband_ε2": {"0.5 eV": 30, "0.75 eV": 39, "1 eV": 42, "1.25 eV": 25, "1.5 eV": 24, "2 eV": 29, "3 eV": 13, "5 eV": 6.0}, "colour_CIELAB": {"L*": 81, "a*": 1, "b*": -4, "C*": 4}, "sunlight_absorbed_by_an_opaque_piece_percent": 42, "daylight_through_a_10_nm_film_percent": 16, "absorption_of_a_small_sphere_in_water_um2_per_um3": {"400 to 700 nm": 12, "700 to 1350 nm": 4.8}, "mean_interband_ε2_from_800_to_2500_nm": 33}, "ground_state": {"method": "r²SCAN+rVV10", "program": "dft", "energy_above_hull_meV_per_atom": 102, "magnetic_order": "none"}, "notes_on_the_results": {"notes": ["The mean ε₁ first rises through zero at 0.56 eV, but with an ε₂ of 36 that is too damped to count as a plasmon. The lowest zero that is sharp, or has little loss, is the plasmon at 10.59 eV.", "Up to 8 eV, the mean ε₂ of the transitions between bands has local peaks of 45 at 0.9 eV and 29 at 2.0 eV. It is already over 1 at 0.3 eV, the lowest energy that is looked at, so no onset is given. A clear window, in which it stays under 1 just above the plasmon, is looked for only where the plasmon lies under 5 eV.", "The absorption of a small sphere of it in water has no strong, clear peak between 0.5 and 5 eV, but rises to 85 μm² per μm³ by 5 eV. The sphere's plasmon needs ε₁ near −3.5 and a small ε₂."]}, "run_times": {"this_property": ["r²SCAN+rVV10 single point with independent-particle optics (14 atoms, 6×6×6 k-mesh, 242 bands, k·p interpolation between the k-points): 4.1 min on 4 vCPUs (Intel Xeon)."]}}